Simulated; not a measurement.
{"formula": "K3NaMo2O8", "space_group": "C2/c", "property": "electric field gradients and quadrupole couplings", "method": {"name": "r²SCAN", "program": "dft", "known_error": "In our tests on 74 crystals, 83 quadrupole couplings of various elements lay typically 10% from the measured ones, and within 25% four times in five, though small ones can be far off."}, "notes": ["The gradients are for atoms at rest. Vzz is the tensor's principal value of largest size. A coupling is the size of eQVzz/h, for the isotope's tabulated quadrupole moment Q (Stone, IAEA, INDC(NDS)-0833, 2021). A site's number counts its element's sites in the structure's order.", "The remaining notes are on the crystal's structure and ground state.", "In a wide-gap oxide of Ti, V, Nb, Ta, Mo or W, the gap in r²SCAN is typically 0 to 15% below the measured edge of absorption, by our tests."], "caution": "Some of these results are doubtful; see the notes after them.", "values": {"sites": {"K1": {"Vzz_1e21_V_per_m2": 1.51, "asymmetry": 0.54, "isotope": "39K", "quadrupole_coupling_size_MHz": 2.2, "highest_NQR_line_MHz": 1.15}, "K2": {"Vzz_1e21_V_per_m2": -1.87, "asymmetry": 0.27, "isotope": "39K", "quadrupole_coupling_size_MHz": 2.73, "highest_NQR_line_MHz": 1.38}, "Na": {"Vzz_1e21_V_per_m2": -0.67, "asymmetry": 0.33, "Vzz_axis": "at 47° to its shortest bond (to O)", "isotope": "23Na", "quadrupole_coupling_size_MHz": 1.7, "highest_NQR_line_MHz": 0.863}, "Mo": {"Vzz_1e21_V_per_m2": -5.21, "asymmetry": 0.97, "isotope": "95Mo", "quadrupole_coupling_size_MHz": 2.77, "highest_NQR_line_MHz": 0.737}, "O1": {"Vzz_1e21_V_per_m2": -1.27, "asymmetry": 0.95, "isotope": "17O", "quadrupole_coupling_size_MHz": 0.788, "highest_NQR_line_MHz": 0.21}, "O2": {"Vzz_1e21_V_per_m2": 1.39, "asymmetry": 0.69, "isotope": "17O", "quadrupole_coupling_size_MHz": 0.862, "highest_NQR_line_MHz": 0.24}, "O3": {"Vzz_1e21_V_per_m2": 1.17, "asymmetry": 0.52, "isotope": "17O", "quadrupole_coupling_size_MHz": 0.723, "highest_NQR_line_MHz": 0.207}, "O4": {"Vzz_1e21_V_per_m2": 1.28, "asymmetry": 0.69, "isotope": "17O", "quadrupole_coupling_size_MHz": 0.795, "highest_NQR_line_MHz": 0.221}}}, "structure": {"cell": {"a": 10.372, "b": 6.02, "c": 15.19, "beta": 89.42}, "sites": [["K", "4e", 0, 0.0665, 0.25], ["K", "8f", 0.1733, 0.473, 0.5844], ["Na", "4a", 0, 0, 0], ["Mo", "8f", 0.1611, 0.4754, 0.8612], ["O", "8f", 0.0733, 0.2259, 0.8764], ["O", "8f", 0.079, 0.3109, 0.4196], ["O", "8f", 0.1751, 0.4425, 0.2503], ["O", "8f", 0.1861, 0.0511, 0.0886]], "relaxed_in": "r²SCAN", "starting_structure": "a measured one from the Crystallography Open Database"}, "ground_state": {"method": "r²SCAN", "program": "dft", "energy_above_hull_meV_per_atom": 1, "magnetic_order": "none"}, "notes_on_the_results": {"notes": ["Where the asymmetry is near 1, Vzz's sign and axis say little."]}, "run_times": {"this_property": ["r²SCAN single point with electric field gradients (28 atoms, 98 k-points): 12 s on 16 vCPUs (AMD EPYC)."]}}